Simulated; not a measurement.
{"material": "Cr₃Ge on InP(001)", "family": "metallic compounds on III–V and II–VI semiconductors", "design": {"semiconductor": "InP", "face": "(001)", "contact": "Cr3Ge"}, "name": "Cr₃Ge on InP(001)", "semiconductor": "InP", "semiconductor_face": "(001)", "contact": "Cr3Ge", "contact_structure": "A15", "contact_space_group": "Pm-3n", "spin": "none, so any magnetic order is left out", "terminating_element": null, "segregated_element": null, "method": "Periodic cells of alternating semiconductor and contact, each with two interfaces and its own orientation of the contact, which takes the strain. The learned potential PET-MAD chose each cell's endings and arrangement. Our DFT code then relaxed all but the semiconductor's middle in r²SCAN (PAW, 480 eV). A barrier joins r²SCAN's Fermi level to the bulk's HSE06 band edges through the electrostatic potential in that middle, with spin–orbit coupling in the valence edge. It and the interface energy are means of the cell's two interfaces. The interface energy is against the bulk semiconductor and the strained contact, whose strain energy is the learned potential's, at the chemical potentials given, which are in the middle of any range that is left free, and against the pure element for any added atoms. That with no reservoir has each cell at the potentials that favour it least, of those that the two crystals allow. A relaxation has settled once its forces are under 0.12 eV/Å and the next step promises under 0.03 eV, or once they are under 0.35 eV/Å and two steps have gained under 0.03 eV.", "check_against_measurements": {"summary": "This method failed its comparison with measurements on such contacts. Against 47 published barriers of cleanly laid contacts on III–V crystals, nearly all pure metals and two on an antimony-covered face, it was 0.30 eV off (root mean square), and 0.19 eV too low on average. The difference between two contacts on one crystal was 0.22 eV off, which is worse than the 0.17 eV of predicting none, though the difference between two semiconductors under one metal did beat that. These compounds, the ordered alloys and interface energies are unchecked. So these values are this method's, and aren't known to be a real contact's.", "properties": {}}, "notes": ["with one cell, the barrier is that of the arrangement found, and another search could give a different one", "every interface is clean and at 0 K; the search lets the outer 3 to 4 Å of each crystal mix, which for a reactive metal can take up most or all of the contact, as that may be only 11 Å thick", "the search is short and can miss the lowest arrangement, and the barriers have no image lowering or band bending", "the k-mesh is shifted to leave out the zone's centre, so states at a band's very edge aren't sampled; a negative barrier means that the Fermi level lies in the band, and its size is rough", "VASP supplied the band edges' small steps from the k-mesh to the true extrema, and the spin–orbit shift"], "caution": "Some of these results are doubtful; see the notes after them.", "electron_barrier_eV": 0.49, "hole_barrier_eV": 0.84, "hse06_band_gap_eV": 1.34, "interface_energy_J_per_m2": 1.42, "interface_energy_with_no_reservoir_J_per_m2": 1.68, "values_are": "means over the cells", "cells_without_a_result": 0, "barrier_standard_error_eV": 0.14, "barrier_standard_error_is": "from the 0.14 eV by which such a contact's cells usually scatter", "chemical_potentials_against_the_elements_eV": {"In": -0.38, "P": -0.38, "Cr": -0.07, "Ge": -0.22}, "cells": [{"contact_face": "(100)", "contact_strains_percent": [2.7, 2.7], "area_angstrom2": 87.1, "formula": "Cr65Ge19In40P46", "electron_barrier_eV": 0.49, "hole_barrier_eV": 0.84, "interface_energy_J_per_m2": 1.42, "rough_electron_barriers_at_the_semiconductors_upper_and_lower_faces_from_the_field_in_its_middle_eV": [0.37, 0.62], "k_mesh": [4, 4, 1], "largest_force_eV_per_angstrom": 0.119, "relaxation_settled": true, "thickest_mixed_layer_angstrom": 1.3, "contact_atoms": 84, "contact_atoms_over_3.6_angstrom_from_the_semiconductors": 48, "structure_from_the_learned_potential": {"lattice_angstrom": [[4.174, 8.349, 0.0], [-8.349, 4.174, 0.0], [3.31, 2.743, 37.445]], "species": ["Cr", "Cr", "Cr", "Cr", "Cr", "Cr", "Cr", "Cr", "Cr", "Cr", "Cr", "P", "Cr", "Ge", "Ge", "Ge", "Cr", "Cr", "Cr", "Cr", "P", "P", "P", "P", "In", "In", "In", "In", "In", "P", "P", "P", "P", "P", "In", "In", "In", "In", "In", "P", "P", "P", "P", "P", "In", "In", "In", "In", "In", "P", "P", "P", "P", "P", "In", "In", "In", "In", "In", "P", "P", "P", "P", "P", "In", "In", "In", "In", "In", "P", "P", "P", "P", "P", "In", "In", "In", "In", "In", "P", "P", "P", "P", "P", "In", "In", "In", "In", "In", "P", "P", "P", "P", "P", "In", "In", "In", "In", "In", "P", "Cr", "P", "P", "P", "P", "P", "Cr", "Cr", "Cr", "Cr", "Ge", "Ge", "Cr", "Ge", "Cr", "Cr", "Cr", "Cr", "Cr", "Cr", "Cr", "Ge", "Cr", "Cr", "Cr", "Cr", "Cr", "Cr", "Cr", "Cr", "Cr", "Cr", "Cr", "Cr", "Ge", "Ge", "Ge", "Ge", "Cr", "Cr", "Cr", "Cr", "Ge", "Ge", "Ge", "Ge", "Cr", "Cr", "Cr", "Cr", "Cr", "Cr", "Cr", "Cr", "Cr", "Cr", "Cr", "Cr", "Cr", "Cr", "Cr", "Cr", "Cr", "Cr", "Cr", "Cr", "Ge", "Ge", "Ge", "Ge"], "cartesian_positions_angstrom": [[-0.639, 5.931, -15.101], [-2.75, 1.756, -15.064], [-6.892, 3.808, -15.032], [-4.808, 7.994, -15.007], [-0.521, 3.257, -14.14], [-7.028, 6.482, -14.135], [-4.696, 5.284, -14.117], [-2.864, 4.366, -14.109], [-0.8, 8.641, -14.119], [-4.944, 10.72, -14.105], [1.544, 7.463, -14.107], [-4.819, 2.784, -14.059], [-2.634, 9.531, -14.055], [1.406, 4.899, -13.9], [-0.655, 0.725, -13.88], [-2.668, 6.914, -13.831], [-4.826, 7.977, -13.028], [-6.792, 3.741, -13.025], [-2.858, 1.812, -13.003], [-0.548, 5.957, -12.72], [-1.654, 3.818, -12.24], [-5.837, 5.908, -12.236], [0.372, 8.137, -12.201], [-4.042, 10.08, -12.099], [1.742, 6.104, -10.675], [-1.933, 10.539, -10.54], [-1.736, 6.238, -10.365], [-1.434, 2.151, -10.141], [-6.933, 6.194, -9.967], [-2.065, 8.409, -9.002], [2.091, 8.237, -9.022], [2.068, 4.224, -8.855], [-2.092, 4.246, -8.742], [-6.275, 4.065, -8.737], [0.027, 8.372, -7.49], [-4.178, 4.182, -7.311], [-4.14, 8.365, -7.465], [-0.091, -0.109, -7.373], [0.014, 4.232, -7.293], [-4.167, 2.054, -5.908], [-4.171, 6.308, -5.91], [-4.18, 10.375, -5.878], [-0.005, 2.05, -5.927], [0.005, 6.341, -5.891], [2.087, 6.262, -4.428], [-2.087, 2.087, -4.428], [-2.087, 6.262, -4.428], [-2.087, 10.436, -4.428], [-6.262, 6.262, -4.428], [2.087, 8.349, -2.952], [-2.087, 4.174, -2.952], [-2.087, 8.349, -2.952], [-6.262, 4.174, -2.952], [2.087, 4.174, -2.952], [-4.174, 8.349, -1.476], [0.0, 0.0, -1.476], [0.0, 4.174, -1.476], [0.0, 8.349, -1.476], [-4.174, 4.174, -1.476], [-4.174, 10.436, 0.0], [0.0, 2.087, 0.0], [0.0, 6.262, 0.0], [-4.174, 2.087, 0.0], [-4.174, 6.262, 0.0], [-2.087, 6.262, 1.476], [-2.087, 10.436, 1.476], [-6.262, 6.262, 1.476], [2.087, 6.262, 1.476], [-2.087, 2.087, 1.476], [-2.087, 8.349, 2.952], [-6.262, 4.174, 2.952], [2.087, 4.174, 2.952], [2.087, 8.349, 2.952], [-2.087, 4.174, 2.952], [0.0, 4.174, 4.428], [0.0, 8.349, 4.428], [-4.174, 4.174, 4.428], [-4.174, 8.349, 4.428], [0.0, 0.0, 4.428], [-0.057, 6.249, 5.925], [-4.114, 2.093, 5.891], [-4.168, 6.262, 5.913], [-4.231, 10.431, 5.903], [0.051, 2.096, 5.914], [-6.223, 6.291, 7.419], [2.014, 6.245, 7.398], [-2.02, 2.119, 7.385], [-2.131, 6.228, 7.446], [-2.08, 10.428, 7.264], [-6.204, 4.141, 8.784], [-2.108, 8.377, 8.801], [2.034, 8.375, 8.832], [2.061, 4.172, 8.972], [-2.113, 4.149, 8.986], [-4.162, 12.095, 10.104], [-4.132, 9.031, 10.225], [-4.239, 3.407, 10.306], [-0.067, 8.841, 10.335], [-0.042, 4.247, 10.504], [-0.044, 6.678, 12.024], [-4.079, 10.691, 12.404], [2.045, 6.638, 12.445], [-0.604, 2.529, 12.504], [-2.724, 8.775, 12.561], [-4.329, 4.613, 12.558], [-7.196, 4.381, 12.61], [0.499, 4.508, 13.346], [2.873, 8.735, 13.365], [-1.553, 10.801, 13.442], [-3.568, 6.629, 13.445], [0.616, 9.675, 14.245], [-5.717, 7.629, 14.323], [0.55, 7.106, 14.351], [-1.524, 5.557, 14.372], [0.656, 1.84, 14.403], [-5.751, 5.038, 14.411], [-1.467, 8.156, 14.452], [-1.599, 2.979, 14.507], [2.691, 5.99, 14.536], [-3.488, 3.898, 14.53], [-3.678, 9.189, 14.578], [-3.649, 11.711, 14.685], [-1.458, 10.74, 15.454], [0.562, 4.497, 15.447], [2.643, 8.705, 15.48], [-3.61, 6.588, 15.48], [-7.236, 4.532, 16.741], [-3.075, 2.378, 16.675], [-5.176, 8.668, 16.682], [-0.994, 6.563, 16.662], [-6.217, 6.562, 16.664], [-2.023, 4.503, 16.695], [-4.162, 10.691, 16.797], [0.07, 8.686, 16.636], [-0.455, 2.41, 16.667], [-4.648, 4.495, 16.667], [1.583, 6.598, 16.678], [-2.525, 8.652, 16.706], [2.661, 8.67, 17.842], [-1.507, 10.752, 17.919], [0.57, 4.492, 17.86], [-3.601, 6.568, 17.904], [-3.621, 11.821, 18.939], [0.599, 9.689, 18.914], [-5.702, 7.62, 18.906], [-1.5, 5.538, 18.93], [-1.534, 2.938, 18.929], [-5.704, 5.023, 18.937], [0.553, 7.11, 18.932], [-3.627, 9.196, 18.945], [0.589, 1.878, 18.933], [-3.582, 3.959, 18.937], [2.678, 6.043, 18.935], [-1.485, 8.129, 18.94], [2.658, 8.671, 20.066], [-1.507, 10.748, 19.955], [0.577, 4.49, 19.979], [-3.609, 6.572, 19.967], [-7.272, 4.474, 21.177], [-3.098, 2.358, 21.189], [-5.184, 8.636, 21.158], [-1.002, 6.534, 21.189], [-6.195, 6.615, 21.168], [-2.022, 4.528, 21.196], [-4.106, 10.78, 21.169], [0.084, 8.703, 21.183], [-0.471, 2.42, 21.18], [-4.644, 4.48, 21.198], [1.612, 6.579, 21.174], [-2.543, 8.66, 21.182]]}, "structure_relaxed_in_r2scan": {"lattice_angstrom": [[4.174, 8.349, 0.0], [-8.349, 4.174, 0.0], [3.4, 2.689, 37.382]], "species": ["Cr", "Cr", "Cr", "Cr", "Cr", "Cr", "Cr", "Cr", "Cr", "Cr", "Cr", "P", "Cr", "Ge", "Ge", "Ge", "Cr", "Cr", "Cr", "Cr", "P", "P", "P", "P", "In", "In", "In", "In", "In", "P", "P", "P", "P", "P", "In", "In", "In", "In", "In", "P", "P", "P", "P", "P", "In", "In", "In", "In", "In", "P", "P", "P", "P", "P", "In", "In", "In", "In", "In", "P", "P", "P", "P", "P", "In", "In", "In", "In", "In", "P", "P", "P", "P", "P", "In", "In", "In", "In", "In", "P", "P", "P", "P", "P", "In", "In", "In", "In", "In", "P", "P", "P", "P", "P", "In", "In", "In", "In", "In", "P", "Cr", "P", "P", "P", "P", "P", "Cr", "Cr", "Cr", "Cr", "Ge", "Ge", "Cr", "Ge", "Cr", "Cr", "Cr", "Cr", "Cr", "Cr", "Cr", "Ge", "Cr", "Cr", "Cr", "Cr", "Cr", "Cr", "Cr", "Cr", "Cr", "Cr", "Cr", "Cr", "Ge", "Ge", "Ge", "Ge", "Cr", "Cr", "Cr", "Cr", "Ge", "Ge", "Ge", "Ge", "Cr", "Cr", "Cr", "Cr", "Cr", "Cr", "Cr", "Cr", "Cr", "Cr", "Cr", "Cr", "Cr", "Cr", "Cr", "Cr", "Cr", "Cr", "Cr", "Cr", "Ge", "Ge", "Ge", "Ge"], "cartesian_positions_angstrom": [[-0.566, 6.005, -15.052], [-2.674, 1.824, -15.102], [-6.84, 3.895, -15.032], [-4.744, 8.061, -15.007], [-0.444, 3.334, -14.144], [-6.957, 6.549, -14.118], [-4.603, 5.343, -14.124], [-2.798, 4.434, -14.12], [-0.713, 8.726, -14.131], [-4.899, 10.803, -14.102], [1.59, 7.538, -14.091], [-4.74, 2.842, -14.015], [-2.557, 9.606, -14.108], [1.481, 4.969, -13.853], [-0.617, 0.812, -13.85], [-2.597, 7.002, -13.857], [-4.738, 8.041, -13.027], [-6.732, 3.822, -13.031], [-2.815, 1.9, -12.923], [-0.5, 6.028, -12.695], [-1.587, 3.879, -12.248], [-5.735, 5.969, -12.226], [0.374, 8.242, -12.181], [-3.855, 10.135, -12.151], [1.6, 6.107, -10.659], [-2.048, 10.54, -10.354], [-1.817, 6.255, -10.386], [-1.478, 2.111, -10.17], [-6.992, 6.232, -10.02], [-2.074, 8.386, -8.944], [2.095, 8.209, -9.013], [2.062, 4.236, -8.882], [-2.104, 4.228, -8.781], [-6.254, 4.15, -8.728], [0.046, 8.364, -7.469], [-4.15, 4.182, -7.303], [-4.177, 8.355, -7.445], [-0.085, -0.106, -7.377], [0.004, 4.235, -7.326], [-4.167, 2.054, -5.905], [-4.174, 6.301, -5.9], [-4.179, 10.38, -5.878], [-0.006, 2.061, -5.936], [0.003, 6.327, -5.888], [2.087, 6.262, -4.428], [-2.087, 2.087, -4.428], [-2.087, 6.262, -4.428], [-2.087, 10.436, -4.428], [-6.262, 6.262, -4.428], [2.087, 8.349, -2.952], [-2.087, 4.174, -2.952], [-2.087, 8.349, -2.952], [-6.262, 4.174, -2.952], [2.087, 4.174, -2.952], [-4.174, 8.349, -1.476], [0.0, 0.0, -1.476], [0.0, 4.174, -1.476], [0.0, 8.349, -1.476], [-4.174, 4.174, -1.476], [-4.174, 10.436, 0.0], [0.0, 2.087, 0.0], [0.0, 6.262, 0.0], [-4.174, 2.087, 0.0], [-4.174, 6.262, 0.0], [-2.087, 6.262, 1.476], [-2.087, 10.436, 1.476], [-6.262, 6.262, 1.476], [2.087, 6.262, 1.476], [-2.087, 2.087, 1.476], [-2.087, 8.349, 2.952], [-6.262, 4.174, 2.952], [2.087, 4.174, 2.952], [2.087, 8.349, 2.952], [-2.087, 4.174, 2.952], [0.0, 4.174, 4.428], [0.0, 8.349, 4.428], [-4.174, 4.174, 4.428], [-4.174, 8.349, 4.428], [0.0, 0.0, 4.428], [-0.068, 6.252, 5.917], [-4.122, 2.097, 5.892], [-4.152, 6.266, 5.906], [-4.224, 10.431, 5.9], [0.05, 2.097, 5.913], [-6.207, 6.291, 7.4], [2.012, 6.259, 7.372], [-2.021, 2.127, 7.384], [-2.128, 6.242, 7.463], [-2.082, 10.422, 7.285], [-6.229, 4.158, 8.782], [-2.106, 8.381, 8.847], [1.99, 8.379, 8.826], [2.081, 4.194, 8.939], [-2.099, 4.152, 8.998], [-4.212, 12.15, 10.089], [-4.156, 9.049, 10.245], [-4.254, 3.404, 10.277], [-0.06, 8.85, 10.383], [0.006, 4.234, 10.471], [-0.133, 6.849, 12.258], [-3.985, 10.837, 12.384], [2.103, 6.346, 12.392], [-0.414, 2.502, 12.449], [-2.71, 8.853, 12.484], [-4.268, 4.696, 12.502], [-6.954, 4.496, 12.483], [0.625, 4.627, 13.156], [2.988, 8.639, 13.305], [-1.418, 10.802, 13.33], [-3.402, 6.673, 13.359], [0.75, 9.718, 14.14], [-5.584, 7.67, 14.198], [0.742, 7.159, 14.394], [-1.374, 5.536, 14.343], [0.806, 1.88, 14.364], [-5.61, 5.094, 14.417], [-1.305, 8.162, 14.321], [-1.466, 2.984, 14.445], [2.832, 6.042, 14.503], [-3.361, 3.925, 14.466], [-3.541, 9.226, 14.539], [-3.468, 11.77, 14.612], [-1.292, 10.753, 15.417], [0.741, 4.53, 15.451], [2.766, 8.72, 15.445], [-3.471, 6.624, 15.431], [-7.067, 4.542, 16.708], [-2.927, 2.406, 16.611], [-5.011, 8.667, 16.622], [-0.824, 6.591, 16.605], [-6.056, 6.584, 16.607], [-1.879, 4.502, 16.648], [-3.977, 10.706, 16.743], [0.216, 8.688, 16.566], [-0.307, 2.423, 16.599], [-4.482, 4.507, 16.626], [1.773, 6.61, 16.663], [-2.361, 8.665, 16.635], [2.847, 8.678, 17.777], [-1.373, 10.779, 17.809], [0.721, 4.51, 17.732], [-3.441, 6.592, 17.801], [-3.45, 11.83, 18.912], [0.747, 9.716, 18.836], [-5.548, 7.641, 18.852], [-1.34, 5.553, 18.861], [-1.355, 2.948, 18.875], [-5.532, 5.041, 18.88], [0.727, 7.123, 18.888], [-3.453, 9.202, 18.881], [0.727, 1.912, 18.877], [-3.436, 3.987, 18.877], [2.823, 6.065, 18.896], [-1.341, 8.153, 18.883], [2.806, 8.697, 20.01], [-1.334, 10.761, 19.95], [0.732, 4.509, 19.978], [-3.444, 6.598, 19.942], [-7.118, 4.473, 21.137], [-2.952, 2.385, 21.107], [-5.03, 8.631, 21.112], [-0.86, 6.559, 21.115], [-6.029, 6.65, 21.116], [-1.869, 4.55, 21.116], [-3.94, 10.81, 21.129], [0.223, 8.729, 21.104], [-0.316, 2.42, 21.13], [-4.497, 4.509, 21.127], [1.778, 6.608, 21.129], [-2.399, 8.683, 21.121]]}}], "notes_on_the_results": {"notes": ["in cell 1 the two interfaces together are rich in the semiconductor's anions, as the search could choose among a face's endings and add atoms; a real contact with fewer to draw on could have another barrier", "the search could add or remove atoms at the chemical potentials given, as if from a reservoir, and the interface energy includes what that gained; had the two crystals been their only source, with pure elements left over, the same cells would give 1.68 J/m², or less if those elements reacted in turn"]}, "run_times": ["structure search with the learned potential PET-MAD (170 atoms): 1,221 s on 16 vCPUs (AMD EPYC).", "r²SCAN relaxation in our DFT code (170 atoms): 2,590 s on 16 vCPUs (Intel Xeon).", "r²SCAN single point in our DFT code (170 atoms): 459 s on 60 vCPUs (AMD EPYC)."]}